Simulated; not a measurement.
{"formula": "K2Be2Si3O9", "space_group": "P2_1/c", "property": "Bader charges", "method": {"name": "r²SCAN, with Bader's analysis of the density", "program": "our DFT code", "known_error": "In our tests on over 100 crystals, our DFT code's and VASP's mean charges of an element differed by 0.01 e in the median, and by about 0.3 e at most, in perchlorates, where our DFT code's match a calculation with all the electrons."}, "notes": ["A Bader charge is not an oxidation state: in a salt it's usually smaller, and in an alloy it also counts how the atoms share the space.", "Our own script averages the atoms' charges, and gives any maximum of the density on a bond between two like atoms of a non-metal or metalloid to those atoms.", "The remaining notes are on the crystal's structure and ground state.", "The gap in r²SCAN is typically 20 to 30% too narrow, by our tests."], "values": {"mean_charges_e": {"K": 0.88, "Be": 1.77, "Si": 3.33, "O": -1.7}, "mean_basin_volumes_Å3": {"K": 19.6, "Be": 1.4, "Si": 2.8, "O": 16.9}}, "structure": {"cell": {"a": 10.213, "b": 6.909, "c": 12.119, "beta": 106.83}, "sites": [["K", "4e", 0.0394, 0.1283, 0.3565], ["K", "4e", 0.4401, 0.6111, 0.8525], ["Be", "4e", 0.0703, 0.5907, 0.4577], ["Be", "4e", 0.4358, 0.5725, 0.5575], ["Si", "4e", 0.2429, 0.1809, 0.1269], ["Si", "4e", 0.2576, 0.0314, 0.8183], ["Si", "4e", 0.2617, 0.6141, 0.0799], ["O", "4e", 0.0994, 0.0731, 0.0667], ["O", "4e", 0.1211, 0.6984, -0.0008], ["O", "4e", 0.123, 0.5063, 0.3561], ["O", "4e", 0.2421, 0.2461, 0.7563], ["O", "4e", 0.2594, 0.1221, 0.555], ["O", "4e", 0.264, 0.626, 0.2173], ["O", "4e", 0.3739, 0.049, 0.1406], ["O", "4e", 0.3983, 0.0187, 0.9219], ["O", "4e", 0.3984, 0.7021, 0.0599]], "relaxed_in": "r²SCAN", "starting_structure": "a measured one from the Crystallography Open Database"}, "ground_state": {"method": "r²SCAN", "program": "our DFT code", "energy_above_hull_meV_per_atom": 0, "magnetic_order": "none"}, "run_times": {"this_property": ["Our DFT code, r²SCAN single point with Bader charges (64 atoms, 48 k-points): 47 s on 16 vCPUs (AMD EPYC)."]}}